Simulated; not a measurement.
{"material": "amorphous SiO₂/largely crystalline HfO₂ with an oxide layer of 50% Hg and 50% Sn", "family": "dipole layers between amorphous silica and largely crystalline hafnia", "design": {"dopant": "Hg", "codopant": "Sn", "share": 50}, "added_cations_1e14_per_cm2": {"Hg": 3.63, "Sn": 3.63}, "method": "Learned potentials made this structure. NEP89 quenched the two films, and PET-MAD relaxed them, and then, with every mass set to 25 u, melted the middle of the stack at 5000 K, held it at 3200 K for 4.5 ps, cooled it to 1400 K in 9 ps and then to 100 K, and relaxed it. r²SCAN at 500 eV (PAW, Γ point, dipole correction) then relaxed it for up to 12 steps, towards 0.12 eV/Å. Atoms tagged 0 stayed where the potentials put them, and those tagged 2 moved as one body. The undoped stacks' and crystalline oxides' values were calculated beforehand in the DFT code, with the same PAW files. A threshold shift is the vacuum step of a blank, which is the same stack with a layer of HfO₂, less this stack's.", "check_against_measurements": "This method missed its check: for six elements, differences between mean shifts were 0.32 V off, where 0.25 was allowed and predicting no change gives 0.44. That supports a large change's direction, and not its size. The other quantities are unchecked. No measured shift was compared for Hg. No measured shift was compared for Sn.", "limits": "There is no silicon channel, gate metal or fixed charge, and the layer was put at the interface by hand. The potentials have no explicit long-range electrostatics. PET-MAD's energies favour large dipoles more than r²SCAN's do, so it probably exaggerates differences between layers. The slab's free faces can set its gap. The melt's height is fixed by an assumed volume for each oxide, which the added thickness mostly repeats.", "note": "This is one small glass. Its step scatters from glass to glass by 0.6 to 1.2 V, depending on the layer, so only the mean of many is a prediction. A state's shares are as the DFT code divides it among the atoms, and another division would give other shares.", "zero_of_the_shifts": "The blank only adds HfO₂ to HfO₂, which should shift nothing, yet its vacuum step lies 0.26 ± 0.05 V from that of the stack with no layer, for an unknown cause. So the zero of these shifts is unsure by about that much, and those from the blank were mostly more negative than the measured ones.", "threshold_shift_of_all_cells_V": {"mean": -0.387, "standard_error": 0.074, "cells": 104, "mean_from_the_stack_with_no_layer": -0.126}, "left_out_of_the_mean_because": "the gap was under 0.2 eV", "r2SCAN": {"vacuum_step_hafnia_less_silica_eV": -1.294, "slab_gap_eV": 0.01, "highest_filled_state_shares": {"O": 0.8, "Si": 0.01, "Hf": 0.03, "Hg": 0.16, "Sn": 0.0}, "lowest_empty_state_shares": {"O": 0.94, "Si": 0.0, "Hf": 0.03, "Hg": 0.02, "Sn": 0.0}, "threshold_shift_V": -0.128, "largest_force_left_eV_per_angstrom": 0.304, "dopants": {"Hg": {"effective_coordination_number": 2.45, "oxygen_bond_angstrom": 2.205, "share_of_its_oxygens_on_Si": 0.55, "share_of_its_oxygens_on_Hf": 0.55}, "Sn": {"effective_coordination_number": 4.87, "oxygen_bond_angstrom": 2.01, "share_of_its_oxygens_on_Si": 0.41, "share_of_its_oxygens_on_Hf": 0.59}}, "Si_O_Si_bridges": 42, "oxygens_on_one_Si": 12, "O_O_bonds": 0}, "structure_from_the_learned_potentials": {"cell_angstrom": [10.5, 10.5, 29.0], "elements": "O O Si O O O O O O Si Si O Si Si Si O O O Si O O O Si O O O Si Si O O Si O O O Si O Si O O Si O O O O O Si O Si O Si Si O O Si Si Si O O O O O Si O O O O Si Si O O O O Hf Hf O Hf O O Hf O Hf O O Hf Hf O Hf O Hf O O O O O O Hf O O O O O Hf O Hf O O Hf Hf O O Hf O O O O O O O O O Hf O O O O Hf O O Hf Hf Hf O O Hf O Hf Hf O O O O O Hf O Hg O Sn O Hg Sn O Sn Hg Hg O O O O Sn O O O O O", "tags": "10000100011111010100010000011110100100011101110110011100100100010010101011121212111122212122221111112211112121212221212212112212111122222222112211111111111111111111", "positions_angstrom": [[4.831, 4.455, 10.073], [2.27, 1.735, 8.404], [4.449, 5.534, 6.206], [8.019, 7.15, 5.214], [8.524, 3.012, 6.438], [0.858, 4.355, 10.349], [5.318, 6.712, 5.466], [0.569, 9.319, 8.654], [6.514, 10.289, 7.704], [3.09, 0.817, 9.518], [10.256, 9.623, 13.538], [5.759, 8.572, 9.646], [0.913, 1.339, 11.671], [1.51, 0.068, 15.874], [6.81, 8.898, 8.522], [6.414, 9.971, 15.05], [5.598, 1.404, 5.841], [8.343, 9.048, 9.139], [6.651, 0.181, 6.106], [6.735, 7.722, 7.412], [9.37, 0.597, 7.857], [0.616, 1.364, 16.175], [8.494, 4.187, 7.551], [1.124, 5.967, 8.329], [9.398, 8.479, 6.905], [2.342, 7.92, 7.183], [1.857, 1.486, 6.816], [9.995, 3.492, 10.135], [4.581, 1.142, 10.118], [10.096, 8.175, 12.87], [7.65, 3.436, 11.996], [7.057, 4.287, 8.251], [5.273, 6.332, 11.734], [2.818, 5.676, 6.112], [5.484, 4.293, 8.596], [1.411, 2.351, 12.839], [4.62, 2.615, 6.339], [8.17, 0.663, 5.669], [8.886, 5.684, 7.135], [6.607, 6.21, 12.73], [0.287, 0.042, 12.339], [6.191, 6.863, 14.15], [1.88, 10.378, 6.584], [0.766, 9.566, 14.802], [10.36, 2.011, 10.645], [1.215, 5.9, 9.959], [4.791, 5.529, 7.802], [9.609, 6.821, 12.145], [6.331, 0.352, 12.18], [1.972, 9.331, 7.818], [1.638, 6.504, 6.863], [8.729, 4.066, 10.954], [8.373, 2.374, 12.952], [4.046, 5.372, 11.178], [9.27, 1.555, 6.534], [6.573, 7.714, 5.792], [2.764, 6.196, 10.46], [0.367, 1.914, 6.257], [4.869, 4.063, 5.606], [6.488, 2.694, 11.109], [4.868, 2.918, 7.94], [9.285, 6.987, 6.252], [3.149, 9.836, 8.81], [3.376, 4.568, 12.414], [9.59, 3.572, 8.579], [6.321, 9.27, 5.319], [5.42, 1.527, 11.481], [9.541, 9.507, 8.161], [2.186, 0.805, 10.842], [3.066, 2.214, 6.019], [0.039, 6.756, 10.738], [0.346, 6.641, 5.861], [4.969, 4.938, 19.318], [8.49, 4.711, 19.584], [4.401, 9.836, 18.417], [3.137, 0.66, 22.249], [3.929, 2.998, 19.499], [8.386, 9.752, 21.77], [4.81, 1.146, 19.464], [6.635, 7.347, 23.784], [10.185, 2.269, 17.754], [9.972, 3.371, 19.522], [8.772, 3.395, 16.789], [6.655, 3.242, 16.838], [10.136, 5.908, 22.26], [3.132, 4.534, 23.734], [8.39, 3.243, 23.357], [8.843, 10.214, 14.042], [4.888, 8.495, 23.354], [6.661, 5.778, 20.144], [1.388, 7.024, 21.968], [4.885, 1.779, 21.963], [4.887, 7.026, 21.966], [3.134, 9.784, 23.717], [3.036, 3.37, 15.378], [8.356, 10.107, 19.347], [9.953, 8.802, 18.9], [0.514, 4.798, 15.463], [1.995, 8.24, 19.408], [7.232, 9.199, 17.899], [10.135, 7.346, 23.783], [3.137, 5.907, 22.26], [3.072, 0.474, 20.227], [1.895, 3.552, 19.784], [1.868, 9.784, 17.276], [1.5, 4.232, 18.034], [6.636, 5.91, 22.257], [2.25, 4.931, 16.307], [10.14, 2.094, 23.777], [10.092, 0.446, 20.226], [8.387, 8.498, 23.355], [9.236, 5.829, 17.928], [8.392, 4.502, 21.777], [1.391, 1.778, 21.958], [1.382, 9.75, 21.77], [7.063, 5.134, 15.965], [6.639, 9.79, 23.726], [3.108, 5.352, 20.08], [4.892, 9.751, 21.771], [10.141, 4.536, 23.734], [1.309, 10.215, 19.515], [3.136, 2.09, 23.784], [4.696, 6.742, 18.107], [4.559, 8.443, 16.162], [4.882, 4.5, 21.778], [4.886, 3.243, 23.358], [8.79, 0.954, 18.019], [6.637, 4.537, 23.728], [9.146, 5.335, 15.97], [5.315, 6.267, 16.113], [0.312, 7.07, 18.689], [7.959, 6.89, 12.04], [8.385, 7.027, 21.966], [10.138, 0.659, 22.25], [6.636, 2.096, 23.78], [1.387, 8.494, 23.355], [6.636, 0.661, 22.252], [3.139, 7.344, 23.786], [10.136, 9.788, 23.725], [8.388, 1.778, 21.964], [10.149, 5.989, 20.208], [6.889, 3.639, 18.861], [1.389, 3.242, 23.356], [1.387, 4.498, 21.775], [1.456, 5.018, 13.006], [6.952, 4.628, 12.841], [3.025, 2.128, 13.966], [6.546, 2.198, 15.159], [4.814, 8.84, 11.444], [3.25, 8.18, 17.83], [6.643, 0.602, 20.115], [5.732, 10.052, 16.936], [4.179, 8.841, 13.936], [7.881, 8.472, 15.41], [9.979, 5.545, 13.077], [1.794, 6.825, 17.246], [1.398, 1.706, 18.839], [3.618, 6.034, 15.29], [7.31, 0.958, 13.864], [2.912, 0.448, 15.051], [4.96, 4.461, 17.23], [9.384, 7.22, 15.602], [4.421, 1.944, 12.669], [5.589, 1.47, 17.573]]}, "structure_after_r2SCAN": {"cell_angstrom": [10.5, 10.5, 29.0], "elements": "O O Si O O O O O O Si Si O Si Si Si O O O Si O O O Si O O O Si Si O O Si O O O Si O Si O O Si O O O O O Si O Si O Si Si O O Si Si Si O O O O O Si O O O O Si Si O O O O Hf Hf O Hf O O Hf O Hf O O Hf Hf O Hf O Hf O O O O O O Hf O O O O O Hf O Hf O O Hf Hf O O Hf O O O O O O O O O Hf O O O O Hf O O Hf Hf Hf O O Hf O Hf Hf O O O O O Hf O Hg O Sn O Hg Sn O Sn Hg Hg O O O O Sn O O O O O", "tags": "10000100011111010100010000011110100100011101110110011100100100010010101011121212111122212122221111112211112121212221212212112212111122222222112211111111111111111111", "positions_angstrom": [[4.842, 4.383, 10.079], [2.27, 1.735, 8.404], [4.449, 5.534, 6.206], [8.019, 7.15, 5.214], [8.524, 3.012, 6.438], [0.948, 4.261, 10.292], [5.318, 6.712, 5.466], [0.569, 9.319, 8.654], [6.514, 10.289, 7.704], [3.164, 0.829, 9.459], [10.379, 9.556, 13.334], [5.738, 8.507, 9.602], [0.962, 1.232, 11.558], [1.777, -0.091, 15.539], [6.81, 8.898, 8.522], [6.726, 9.684, 14.784], [5.598, 1.404, 5.841], [8.338, 9.053, 9.145], [6.651, 0.181, 6.106], [6.735, 7.722, 7.412], [9.37, 0.597, 7.857], [0.865, 1.194, 15.831], [8.494, 4.187, 7.551], [1.124, 5.967, 8.329], [9.398, 8.479, 6.905], [2.342, 7.92, 7.183], [1.857, 1.486, 6.816], [10.065, 3.429, 10.092], [4.701, 1.073, 9.945], [9.88, 8.116, 12.82], [7.717, 3.352, 11.868], [7.057, 4.287, 8.251], [5.151, 6.242, 11.767], [2.818, 5.676, 6.112], [5.484, 4.293, 8.596], [1.39, 2.153, 12.83], [4.62, 2.615, 6.339], [8.17, 0.663, 5.669], [8.886, 5.684, 7.135], [6.597, 6.103, 12.569], [0.341, -0.172, 12.007], [6.39, 6.832, 13.997], [1.88, 10.378, 6.584], [1.058, 9.397, 14.45], [10.42, 1.927, 10.543], [1.229, 5.83, 9.944], [4.791, 5.529, 7.802], [9.505, 6.725, 12.094], [6.486, 0.209, 11.922], [1.972, 9.331, 7.818], [1.638, 6.504, 6.863], [8.883, 4.062, 10.987], [8.425, 2.295, 12.834], [3.983, 5.249, 11.157], [9.27, 1.555, 6.534], [6.573, 7.714, 5.792], [2.757, 6.145, 10.459], [0.367, 1.914, 6.257], [4.869, 4.063, 5.606], [6.694, 2.577, 10.845], [4.868, 2.918, 7.94], [9.285, 6.987, 6.252], [3.149, 9.836, 8.81], [3.244, 4.333, 12.276], [9.59, 3.572, 8.579], [6.321, 9.27, 5.319], [5.613, 1.431, 11.248], [9.541, 9.507, 8.161], [2.356, 0.866, 10.843], [3.066, 2.214, 6.019], [0.043, 6.601, 10.796], [0.346, 6.641, 5.861], [5.131, 4.746, 18.958], [8.62, 4.543, 19.227], [4.592, 9.637, 18.114], [3.288, 0.531, 21.842], [4.037, 2.821, 19.126], [8.538, 9.623, 21.363], [4.951, 0.98, 19.101], [6.787, 7.218, 23.376], [10.414, 2.239, 17.256], [10.2, 3.249, 19.141], [8.952, 3.263, 16.238], [6.81, 3.078, 16.468], [10.288, 5.779, 21.853], [3.284, 4.405, 23.327], [8.541, 3.114, 22.949], [9.163, 10.335, 14.065], [5.039, 8.366, 22.947], [6.831, 5.613, 19.747], [1.539, 6.895, 21.561], [5.036, 1.649, 21.556], [5.038, 6.897, 21.558], [3.286, 9.655, 23.31], [3.258, 3.175, 15.133], [8.502, 10.072, 18.932], [10.067, 8.735, 18.464], [0.712, 4.583, 15.199], [2.052, 8.035, 19.033], [7.386, 9.12, 17.515], [10.286, 7.217, 23.376], [3.288, 5.778, 21.853], [3.196, 0.309, 19.82], [2.024, 3.421, 19.446], [2.083, 9.621, 16.944], [1.637, 3.916, 17.619], [6.787, 5.781, 21.85], [2.49, 4.749, 16.006], [10.292, 1.964, 23.37], [10.245, 0.306, 19.834], [8.538, 8.369, 22.948], [9.29, 5.477, 17.534], [8.543, 4.373, 21.37], [1.542, 1.649, 21.551], [1.533, 9.62, 21.363], [7.227, 4.99, 15.6], [6.79, 9.661, 23.319], [3.246, 5.175, 19.675], [5.043, 9.622, 21.364], [10.293, 4.407, 23.327], [1.44, 9.972, 19.145], [3.288, 1.961, 23.376], [4.87, 6.564, 17.826], [4.682, 8.263, 15.896], [5.033, 4.371, 21.37], [5.037, 3.114, 22.951], [8.977, 0.955, 17.642], [6.788, 4.408, 23.321], [9.279, 5.184, 15.493], [5.49, 6.133, 15.808], [0.259, 6.945, 18.032], [7.895, 6.753, 11.776], [8.536, 6.898, 21.559], [10.29, 0.53, 21.843], [6.788, 1.967, 23.372], [1.538, 8.364, 22.948], [6.788, 0.532, 21.844], [3.29, 7.215, 23.379], [10.287, 9.659, 23.318], [8.539, 1.648, 21.556], [10.25, 5.93, 19.742], [7.051, 3.433, 18.494], [1.541, 3.113, 22.949], [1.538, 4.369, 21.368], [1.322, 4.816, 12.95], [6.897, 4.509, 12.656], [3.202, 2.035, 13.648], [6.548, 1.955, 14.872], [4.695, 8.783, 11.297], [3.42, 7.978, 17.584], [6.811, 0.494, 19.735], [5.829, 9.914, 16.558], [4.152, 8.594, 13.776], [8.399, 8.434, 15.477], [9.784, 5.573, 13.233], [2.007, 6.607, 16.932], [1.444, 1.508, 18.534], [3.819, 5.875, 14.947], [7.447, 0.754, 13.628], [3.179, 0.328, 14.75], [5.127, 4.302, 16.884], [9.897, 7.131, 15.908], [4.695, 1.94, 12.467], [5.709, 1.308, 17.232]]}, "run_times": ["melt and quench of 2 cells with the learned potential PET-MAD, 64 runs (164 atoms): 2,399 to 5,592 s each on 4 vCPUs (AMD EPYC, Intel Xeon).", "r²SCAN relaxation, 123 runs (164 atoms): 128 to 1,615 s each on 16 vCPUs (AMD EPYC, Intel Xeon).", "HSE06 single point, 4 runs (164 atoms): 412 to 1,012 s each on 16 vCPUs (AMD EPYC, Intel Xeon)."]}